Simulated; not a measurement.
{"formula": "Ni2Si3", "space_group": "P6_3/mmc", "property": "electric field gradients and quadrupole couplings", "method": {"name": "r²SCAN", "program": "our DFT code", "known_error": "In our tests on 74 crystals, 83 quadrupole couplings of various elements lay typically 10% from the measured ones, and within 25% four times in five, though small ones can be far off."}, "notes": ["The gradients are for atoms at rest. Vzz is the tensor's principal value of largest size. A coupling is the size of eQVzz/h, for the isotope's tabulated quadrupole moment Q (Stone, IAEA, INDC(NDS)-0833, 2021). A site's number counts its element's sites in the structure's order.", "The gradient at Ni is less sure than the known error says. In our repeats of gradients over 0.3 × 10²¹ V/m² that passed our other checks, our DFT code's and VASP's sizes differed by over a quarter at 17 of 48 sites of Ni and 12 of 44 of Ir, against 4% of all others."], "caution": "Some of these results are doubtful; see the notes after them.", "values": {"sites": {"Ni": {"Vzz_1e21_V_per_m2": -1.89, "asymmetry": 0.0, "Vzz_axis": "along c (along its bonds to Ni and Si)", "isotope": "61Ni", "quadrupole_coupling_size_MHz": 7.42, "highest_NQR_line_MHz": 3.71}, "Si1": {"Vzz_1e21_V_per_m2": 3.65, "asymmetry": 0.0}, "Si2": {"Vzz_1e21_V_per_m2": -0.5, "asymmetry": 0.0}}}, "structure": {"cell": {"a": 3.656, "c": 11.077}, "sites": [["Ni", "4f", "1/3", "2/3", 0.1431], ["Si", "2b", 0, 0, 0.25], ["Si", "4f", "1/3", "2/3", 0.5643]], "relaxed_in": "r²SCAN", "starting_structure": "a calculated one from the Alexandria database"}, "ground_state": {"method": "r²SCAN", "program": "our DFT code", "energy_above_hull_meV_per_atom": 15, "magnetic_order": "none"}, "notes_on_the_results": {"notes": ["By Löwdin's projections, Ni's d orbitals hold 8.86 electrons, and dxy + dx²−y² − (dxz + dyz)/2 − dz² is +0.04, with z along the axis of Vzz. These counts move charge from anions to cations, so they compare only between sites with like neighbours, and to about 0.03 electron. A positive imbalance makes Vzz more positive, but uneven p orbitals, which aren't counted, often outweigh it.", "At Si1 and Si2, a coarser mesh of k-points may change the gradient by up to a quarter, or by 0.04 × 10²¹ V/m² where it is small."]}, "run_times": {"this_property": ["Our DFT code, r²SCAN single point with electric field gradients (10 atoms, 3,872 k-points): 11 s on 16 vCPUs (AMD EPYC).", "Our DFT code, r²SCAN single point with electric field gradients (10 atoms, 1,734 k-points): 17 s on 4 vCPUs (AMD EPYC).", "Our DFT code, r²SCAN single point (10 atoms, 980 k-points): 20 s on 4 vCPUs (AMD EPYC).", "Together these used 5.4 vCPU-minutes."]}}